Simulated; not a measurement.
{"reaction": "Si(NMe2)(OiPr)3 → Si(NMe2)(OiPr)2 + OiPr", "what": "Loss of OiPr from (dimethylamino)triisopropoxysilane as a radical, in the gas", "ligands": {"NMe2": "dimethylamido", "OiPr": "isopropoxo"}, "about": "Each species is calculated as one uncharged molecule in vacuum, in its lowest form found, whatever its form in a real solid, liquid or vapour. Molecules are chosen to fill series, and some have never been made.", "series": ["Loss of OiPr from M(NMe2)(OiPr)3 as a radical, in the gas", "Loss of X from Si(NMe2)X3 as a radical, in the gas", "Loss of OiPr from Si(OiPr)3Z as a radical, in the gas", "Loss of OiPr from Si(OiPr)ₙ(NMe2)₄₋ₙ as a radical, in the gas"], "method": {"program": "The DFT code, in Gaussian basis sets, with all electrons and scalar relativity (X2C).", "structures": "Shapes, conformers and spins were searched with the learned potential OrbMol-v2. The lowest few of each spin were then relaxed in PBE0-D3(BJ), which also gave the harmonic vibrations. That used x2c-TZVPPall on C and H, and the energies' basis on other atoms.", "energies": "Single points on those structures, each with a search for lower electronic states, in x2c-TZVPPall (quadruple zeta from K on) with added diffuse functions, and with no counterpoise correction. Open shells are unrestricted, and so is a singlet where that lowers it. Each species has the spin that is lowest in ωB97M-V, which is the main method. ωB97M(2) is a double hybrid.", "CCSD(T)": "On restricted Hartree–Fock orbitals, in x2c-TZVPPall, plus MP2's change on going to x2c-QZVPPall with added diffuse functions. Hf to Hg instead have cc-pwCVTZ-PP and cc-pwCVQZ-PP, with core potentials. The valence is correlated, with any shells just under it, and the rest is frozen. It isn't extrapolated to a complete basis.", "thermal_terms": "An ideal gas at 1 bar, of rigid rotors with PBE0-D3(BJ)'s unscaled harmonic vibrations. The entropy of modes under about 100 cm⁻¹ is damped by Grimme's formula. Only one conformer counts, so entropies and free energies of floppy molecules are rough. All the methods share these terms, and the spin–orbit shift.", "charges_and_bond_orders": "Intrinsic charges and spin populations come from the DFT code's own form of intrinsic atomic orbitals, and bond orders are Wiberg–Mayer indices in similar orbitals.", "spin_orbit_coupling": "Only degenerate radicals' first-order lowering is counted, from their PBE0 orbitals, or for a free atom from the DFT code's built-in PBE atom."}, "check_against_measurements": "This reaction counts as unchecked, as the check had too few cases like it. On 36 measured main-group bond enthalpies (nearly all to H, halogens or alkyls, and none of them to Ga or In), ωB97M-V is off by a mean of 10 kJ/mol (3.1%), and passes the marks that were set beforehand.", "check_of_the_search": "Of 139 random reactions that were searched again, with 2.5 times the effort and other random starts, 0 of 263 species and 2 of 32 saddles came out over 4 kJ/mol lower. The largest fall in a barrier was 41 kJ/mol (13%). The reaction enthalpies moved by a mean of 0.1 kJ/mol (0.04%). That leaves out 1 whose repeat hadn't ended.", "products_less_reactants": {"enthalpy_at_298_K_kJ_per_mol": {"ωB97M-V": 528.7, "PBE0-D3(BJ)": 492.8, "r²SCAN-D4": 485.3, "ωB97M(2)": 525.5, "CCSD(T)": 529.3}, "agreement": "The 5 values agree on its sign. They span 44 kJ/mol, or 8% of ωB97M-V's.", "its_parts_kJ_per_mol": {"ωB97M-V electronic energy": 542.7, "spin–orbit shift": 0.0, "PBE0-D3(BJ) zero-point energy": -15.7, "heating to 298 K": 1.7}, "PBE0-D3(BJ)_entropy_at_298_K_J_per_mol_K": 209, "ωB97M-V_Gibbs_energy_at_1_bar_kJ_per_mol": {"298 K": 466, "500 K": 422, "700 K": 377}, "D3(BJ)_dispersion's_part_of_PBE0's_value_kJ_per_mol": 20.3}, "the_broken_bond_in_PBE0-D3(BJ)": {"ligand": "OiPr", "distances_Å": {"Si–O": 1.635}, "bond_order": 0.76, "relaxed_force_constant_N_per_m": 466, "ligand's_intrinsic_charge_e": -0.46, "ligand's_Bader_charge_e": -0.83, "electronic_energy_to_part_the_unrelaxed_fragments_kJ_per_mol": 520, "their_relaxation_afterwards_kJ_per_mol": {"the rest": -8, "the ligand": -6}}, "ceilings_on_the_rate": {"method": "A rough ceiling, as no path was searched: the equilibrium constant, times the rate at which the two products would rejoin if every collision of hard spheres 5 Å across did so, and at most kT/h. A barrier to rejoining, a change of spin or the need to line up makes the real rate lower, perhaps by powers of ten. It's the forward rate alone, in the high-pressure limit, so a small molecule at a reactor's pressure can be far slower, and a surface far faster. The rates aren't checked against measurements, and an error of 10 kJ/mol changes one 8-fold at 300 °C. The methods share their entropies, whose error can be tenfold too, and isn't in the spread.", "200 °C": {"log10_of_the_rate_per_s": {"ωB97M-V": -37.5, "PBE0-D3(BJ)": -33.5, "r²SCAN-D4": -32.7, "ωB97M(2)": -37.1, "CCSD(T)": -37.5}, "spread_across_methods_in_powers_of_ten": 4.9, "in_ωB97M-V": {"set_by": "the products' parting", "ΔH_kJ_per_mol": 528, "log10_of_the_prefactor_of_exp(−ΔH/RT)_per_s": 20.8}}, "300 °C": {"log10_of_the_rate_per_s": {"ωB97M-V": -27.3, "PBE0-D3(BJ)": -24.0, "r²SCAN-D4": -23.3, "ωB97M(2)": -27.0, "CCSD(T)": -27.3}, "spread_across_methods_in_powers_of_ten": 4.0, "in_ωB97M-V": {"set_by": "the products' parting", "ΔH_kJ_per_mol": 527, "log10_of_the_prefactor_of_exp(−ΔH/RT)_per_s": 20.8}}, "400 °C": {"log10_of_the_rate_per_s": {"ωB97M-V": -20.1, "PBE0-D3(BJ)": -17.3, "r²SCAN-D4": -16.7, "ωB97M(2)": -19.8, "CCSD(T)": -20.1}, "spread_across_methods_in_powers_of_ten": 3.4, "in_ωB97M-V": {"set_by": "the products' parting", "ΔH_kJ_per_mol": 526, "log10_of_the_prefactor_of_exp(−ΔH/RT)_per_s": 20.7}}}, "species": [{"species": "Si(NMe2)(OiPr)3", "name": "(dimethylamino)triisopropoxysilane", "formula": "C11H27NO3Si", "spin": "singlet", "starts_relaxed": {"by the learned potential": 48, "by DFT, until clearly higher": 2}, "in_PBE0-D3(BJ)": {"bonds_to_the_centre": [{"ligand": "NMe2", "count": 1, "distances_Å": {"Si–N": 1.703}, "bond_order": 0.83, "relaxed_force_constant_N_per_m": 448, "ligand's_intrinsic_charge_e": -0.36}, {"ligand": "OiPr", "count": 3, "distances_Å": {"Si–O": 1.634}, "bond_order": 0.75, "relaxed_force_constant_N_per_m": 471, "ligand's_intrinsic_charge_e": -0.46}], "angles_degrees": {"N–Si–O": [106, 108, 117], "O–Si–O": [105, 116]}, "centre's_charge_e": {"intrinsic": 1.72, "Bader": 3.24}, "dipole_moment_D": 0.78, "highest_filled_level_eV": -6.32, "orbital_gap_eV": 6.1, "zero_point_energy_kJ_per_mol": 1000.8, "entropy_at_298_K_J_per_mol_K": 641, "strongest_harmonic_infrared_bands_[cm⁻¹,km/mol]": [[1036, 174], [1076, 504], [1160, 408], [2983, 185], [3130, 157]], "atoms_Å": "Si 0.000 0.000 0.000; C 0.022 -1.987 -1.916; N 0.101 -0.583 -1.597; C 0.622 0.216 -2.677; H 1.010 -2.414 -2.139; H -0.412 -2.539 -1.083; H -0.612 -2.148 -2.796; H 0.682 1.266 -2.388; H -0.020 0.145 -3.564; H 1.629 -0.106 -2.979; C 3.044 1.303 1.925; C 2.522 0.747 0.619; C 3.543 -0.117 -0.092; O 1.364 -0.026 0.899; H 2.285 1.922 2.405; H 3.935 1.911 1.760; H 3.301 0.486 2.602; H 2.246 1.588 -0.031; H 3.133 -0.514 -1.022; H 3.827 -0.959 0.543; H 4.441 0.458 -0.328; C -1.507 -0.150 2.989; C -1.012 -1.312 2.153; C -1.850 -2.556 2.343; O -1.046 -0.981 0.768; H -2.542 0.089 2.734; H -0.896 0.738 2.819; H -1.462 -0.399 4.051; H 0.026 -1.527 2.429; H -2.885 -2.362 2.055; H -1.470 -3.373 1.729; H -1.835 -2.873 3.388; C -1.191 3.518 -1.191; C -1.532 2.100 -0.787; C -2.787 2.030 0.058; O -0.426 1.577 -0.064; H -0.283 3.541 -1.797; H -1.023 4.130 -0.302; H -2.003 3.961 -1.769; H -1.683 1.496 -1.691; H -3.014 0.997 0.324; H -3.639 2.443 -0.486; H -2.653 2.602 0.978"}}, {"species": "Si(NMe2)(OiPr)2", "name": "(dimethylamido)diisopropoxosilicon", "formula": "C8H20NO2Si", "spin": "doublet", "⟨S²⟩_in_ωB97M-V": 0.752, "starts_relaxed": {"by the learned potential": 40, "by DFT, until clearly higher": 2}, "in_PBE0-D3(BJ)": {"bonds_to_the_centre": [{"ligand": "NMe2", "count": 1, "distances_Å": {"Si–N": 1.718}, "bond_order": 0.92, "relaxed_force_constant_N_per_m": 400, "ligand's_intrinsic_charge_e": -0.32}, {"ligand": "OiPr", "count": 2, "distances_Å": {"Si–O": 1.65}, "bond_order": 0.81, "relaxed_force_constant_N_per_m": 419, "ligand's_intrinsic_charge_e": -0.44}], "angles_degrees": {"N–Si–O": [104, 109], "O–Si–O": [114]}, "centre's_charge_e": {"intrinsic": 1.21, "Bader": 2.4}, "centre's_intrinsic_spin_population": 0.72, "dipole_moment_D": 1.09, "highest_filled_level_eV": -5.11, "orbital_gap_eV": 3.65, "zero_point_energy_kJ_per_mol": 737.1, "entropy_at_298_K_J_per_mol_K": 550, "strongest_harmonic_infrared_bands_[cm⁻¹,km/mol]": [[1024, 215], [1035, 155], [1047, 279], [1141, 118], [2993, 210]], "atoms_Å": "Si 0.000 0.000 0.000; C -1.111 -2.098 1.453; N -0.798 -0.692 1.355; C -0.807 -0.012 2.627; H -0.408 -2.632 2.106; H -2.116 -2.233 1.870; H -1.090 -2.558 0.467; H -0.528 1.035 2.504; H -0.110 -0.467 3.343; H -1.809 -0.046 3.073; C 1.221 -1.731 -2.699; C 0.006 -0.833 -2.589; C -1.087 -1.228 -3.557; O -0.536 -0.903 -1.273; H 1.989 -1.427 -1.986; H 0.943 -2.765 -2.488; H 1.646 -1.684 -3.704; H 0.306 0.202 -2.797; H -1.949 -0.566 -3.461; H -1.415 -2.249 -3.354; H -0.725 -1.178 -4.585; C -1.638 3.481 0.626; C -1.712 2.133 -0.056; C -2.275 2.226 -1.458; O -0.388 1.593 -0.101; H -0.994 4.154 0.056; H -2.631 3.929 0.701; H -1.226 3.385 1.631; H -2.344 1.461 0.539; H -2.330 1.238 -1.916; H -1.638 2.861 -2.077; H -3.279 2.654 -1.441"}}, {"species": "OiPr", "name": "isopropoxyl radical", "formula": "C3H7O", "smiles": "CC(C)[O]", "spin": "doublet", "⟨S²⟩_in_ωB97M-V": 0.754}], "run_times": ["search over shapes, conformers and spins, with the learned potential OrbMol-v2, 3 runs (11 to 43 atoms): 14 to 292 s each on 4 vCPUs (AMD EPYC).", "PBE0-D3(BJ) relaxations and vibrations, in the DFT code, 2 runs (32 to 43 atoms): 306 to 418 s each on 16 vCPUs (AMD EPYC).", "single points in four functionals, with PBE0's charges and bond orders, in the DFT code, 2 runs (32 to 43 atoms): 128 to 358 s each on 16 vCPUs (AMD EPYC).", "PBE0-D3(BJ) relaxations and vibrations, in the DFT code (11 atoms): 35 s on 4 vCPUs (AMD EPYC).", "single points in four functionals, with PBE0's charges and bond orders, in the DFT code (11 atoms): 49 s on 4 vCPUs (AMD EPYC).", "CCSD(T) in a triple-zeta basis, and MP2 in a quadruple-zeta one, in the DFT code, 2 runs (32 to 43 atoms): 130 to 141 s each on one H200.", "CCSD(T) in a triple-zeta basis, and MP2 in a quadruple-zeta one, in the DFT code (11 atoms): 95 s on 8 vCPUs (AMD EPYC).", "PBE0-D3(BJ) single points of the two unrelaxed fragments, in the DFT code (32 atoms): 18 s on 16 vCPUs (AMD EPYC)."]}